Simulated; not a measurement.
{"fragment": "Al(CH3CH(CH2)CH3)2(Me-amd)", "formula": "AlC12H27N2", "abbreviations": {"CH3CH(CH2)CH3": "isobutyl, C4H9", "Me-amd": "N,N'-dimethylacetamidinate, C4H9N2"}, "face": "θ-CuAl₂(001)", "about": "Part of a network of reactions for the thermal atomic layer deposition of CuAl2 on itself. The slab was cut from the crystal at rev-vdW-DF2's lattice (a = 6.044, c = 4.870 Å), and is 7.1 Å thick, with its lowest 55% of atoms held and Al outermost. In rev-vdW-DF2 it had the lowest surface energy of 29 endings of 9 low-index faces that aren't polar, each in its smallest cell, at chemical potentials midway between those of the film's equilibria with its two neighbouring solids. In rev-vdW-DF2's tests of this slab with Cl, CO and an adatom, a finer k-mesh than the energies' moved an energy of adsorption by up to 0.07 eV (5.8%), a wider cell (where the site was the same) by 0.02 eV (1.8%), and more held layers by 0.10 eV (8.0%), where the percentages are of those energies' mean size. The film is taken to be this form of the crystal, though it may grow in another, or be amorphous.", "method": "Plane-wave PAW DFT. rev-vdW-DF2 made the structures and vibrations, from starts that learned potentials proposed, and r²SCAN+rVV10, optB88-vdW and RPBE are single points on those structures. optB88-vdW is close kin to rev-vdW-DF2, so their agreement shows little, and RPBE has no dispersion, so it binds large fragments too weakly. A star marks what is adsorbed. Each fragment is alone in its cell on a clean face, where a film that grows is crowded and rough. Energies are electronic, with no zero-point energy unless they say so. The slab is Al80Cu30, with its lowest 60 atoms held, in a cell of 1.83 nm² by 27.5 Å, with a dipole correction. Its k-mesh is 2×2 shifted for structures and 3×3 for energies, which are extrapolated from a Gaussian smearing of 0.2 eV. Each energy had a search for lower electronic states. rev-vdW-DF2's also tested for a magnet, and the other methods have spin only where it found one. Free molecules and solids were relaxed in rev-vdW-DF2 too, in cells and meshes of their own, and each method has one cutoff for them and the slab. Atoms count as bonded within 1.22 times the sum of their covalent radii plus 0.1 Å, and hollows of different stacking aren't told apart. Wavenumbers are with the slab held still, so by the reduced mass the stretch of a bond to one of its atoms is too low, by up to about half where that atom is much the lighter.", "search": "The learned potential PET-MAD relaxed 112 starts, which were made by docking it at random sites. It then tried 96 changes to the lowest. Another learned potential relaxed 144 more starts. DFT relaxed 4 of the proposed structures.", "known_errors": ["Against 9 binding energies of H, O and small molecules on Ru, Rh and Ir, derived from measurements, the mean absolute error was 0.33 eV (29% of the mean size) in rev-vdW-DF2, 0.49 (43%) in r²SCAN+rVV10, 0.33 (29%) in optB88-vdW and 0.29 (25%) in RPBE. In rev-vdW-DF2, all of them were too strong. RPBE's error is mostly that of NH₃ and two alkanes, which it binds too weakly or not at all. In rev-vdW-DF2, 7 differences between them of over 0.2 eV (0.61 on average) were 25% off, and 100% had the right sign. So rev-vdW-DF2 missed our pass mark (0.2 eV and 25%, with differences under 50% off and 85% right in sign). Trends between faces are barely tested. No measured case had a halogen, a precursor or a large ligand, or was on Mo or a compound.", "In all 26 whole reactions that were checked against tabulated enthalpies (of metal halides, carbonyls and RuO₄), all four methods put the way from the gaseous precursor to the film too far uphill, by a mean 1.6 to 1.9 eV a molecule (47% to 57% of the mean size). Their spread doesn't show this error, and how it's shared among the steps is unknown.", "A random 75 early fragments were searched again, about three times as hard and from another seed. In rev-vdW-DF2 that found a state over 0.1 eV lower (3% of a mean formation energy) in 6 of them, by at most 0.8 eV. The larger ones among them had had about 50 to 65 starts on PET-MAD, where later ones have 112."], "first_starts_that_became_something_else_on_PET-MAD": {"Al(CH3CH(CH2)CH3)(Me-amd)* + CH3CH(CH2)CH3*": 11}, "adsorption_energy_eV": {"reaction": "Al(CH3CH(CH2)CH3)2(Me-amd)(g) → Al(CH3CH(CH2)CH3)2(Me-amd)*", "rev-vdW-DF2": -1.92, "r²SCAN+rVV10": -2.11, "optB88-vdW": -2.11, "RPBE": 0.12, "range": "2.23 eV, 142% of their mean size (0.19 eV without RPBE)", "signs": "differ, but only by RPBE's"}, "formation_energy_eV": {"reaction": "Al(solid) + 12 CH4(g) + 2 NH3(g) → Al(CH3CH(CH2)CH3)2(Me-amd)* + 13.5 H2(g)", "rev-vdW-DF2": 6.52, "r²SCAN+rVV10": 7.53, "optB88-vdW": 5.98, "RPBE": 10.95, "range": "4.97 eV, 64% of their mean size (1.55 eV without RPBE)", "signs": "agree"}, "desorption": {"about": "Whole, by detailed balance with an ideal gas, assuming that every collision sticks with no barrier, on 15 sites a nm². It may react sooner. The adsorbate's atoms vibrate harmonically on a rigid slab, with imaginary modes and those under 50 cm⁻¹ raised to that, which understates the entropy of what is loosely bound.", "°C": [200, 300, 400], "rev-vdW-DF2_zero_point_change_on_adsorbing_eV": 0.02, "free_energy_of_adsorption_at_10_Pa_eV": {"rev-vdW-DF2": [-0.19, 0.18, 0.54], "r²SCAN+rVV10": [-0.37, -0.01, 0.35], "optB88-vdW": [-0.37, -0.01, 0.35]}, "log10_rate_constant_per_s": {"rev-vdW-DF2": [1.7, 5.2, 7.7], "r²SCAN+rVV10": [-0.2, 3.6, 6.3], "optB88-vdW": [-0.3, 3.6, 6.3], "range": [2.0, 1.6, 1.4]}, "unbound_at_this_structure_or_too_weakly_bound_for_a_rate_in": ["RPBE"]}, "in_rev-vdW-DF2": {"bonded": "N to 1 Al (×2); C to 1 Al", "bonds_to_the_slab_Å": {"N32–Al(s)": [1.96], "C33–Al(s)": [2.12], "N38–Al(s)": [2.0]}, "own_bonds_Å": {"Al1–C2": 2.0, "C2–C5": 1.54, "C5–C7": 1.53, "C5–C11": 1.53, "Al1–C15": 1.99, "C15–C18": 1.54, "C18–C20": 1.53, "C18–C24": 1.53, "Al1–N32": 1.99, "C28–N32": 1.48, "Al1–C33": 2.52, "N32–C33": 1.54, "C33–C34": 1.53, "Al1–N38": 1.99, "C33–N38": 1.53, "N38–C39": 1.48}, "bader_charge_e": -1.67, "bader_charges_e": {"Al1": 2.31, "C2": -0.65, "C5": 0.09, "C7": 0.02, "C11": 0.03, "C15": -0.67, "C18": 0.09, "C20": 0.01, "C24": 0.02, "C28": 0.29, "N32": -1.47, "C33": -0.12, "C34": -0.0, "N38": -1.46, "C39": 0.28}, "work_function_eV": {"clean": 4.06, "with_it": 3.79}, "largest_move_of_a_slab_atom_Å": 0.62, "wavenumbers_cm-1": "28 32 43 51 67 81 88 97 108 121 137 151 170 201 207 224 233 242 247 249 252 272 273 293 304 317 323 329 351 352 374 388 405 411 439 499 514 529 597 623 638 642 669 728 739 799 803 895 897 924 929 935 940 976 988 994 1013 1031 1041 1049 1065 1068 1098 1103 1127 1138 1147 1150 1157 1166 1179 1196 1285 1295 1304 1309 1340 1346 1351 1353 1364 1366 1386 1393 1396 1417 1420 1426 1430 1434 1434 1438 1441 1443 1449 1450 1451 1455 1455 2816 2864 2882 2885 2897 2901 2904 2907 2916 2916 2922 2926 2930 2964 2966 2972 2972 2974 2985 2988 2991 2994 2995 2998 3000 3004 3005", "structure_Å": "Al1 0.00 0.00 3.23; C2 0.10 -0.57 5.15; H3 1.10 -0.32 5.54; H4 0.03 -1.67 5.26; C5 -0.96 0.05 6.08; H6 -0.83 1.15 6.07; C7 -2.39 -0.24 5.61; H8 -2.59 -1.32 5.61; H9 -3.13 0.24 6.27; H10 -2.57 0.14 4.59; C11 -0.78 -0.41 7.53; H12 -1.51 0.07 8.21; H13 0.23 -0.17 7.90; H14 -0.91 -1.50 7.60; C15 -0.40 1.94 3.02; H16 -0.11 2.25 1.99; H17 -1.50 2.10 3.05; C18 0.28 2.91 4.00; H19 -0.10 2.70 5.02; C20 1.80 2.72 4.02; H21 2.22 2.87 3.01; H22 2.29 3.43 4.70; H23 2.08 1.70 4.35; C24 -0.06 4.37 3.68; H25 0.38 5.06 4.42; H26 -1.15 4.53 3.66; H27 0.34 4.65 2.69; C28 2.75 -0.94 2.79; H29 3.25 0.04 2.85; H30 3.43 -1.61 2.23; H31 2.62 -1.33 3.80; N32 1.45 -0.75 2.10; C33 0.61 -2.02 1.86; C34 0.97 -3.16 2.81; H35 1.99 -3.51 2.59; H36 0.92 -2.88 3.88; H37 0.31 -4.02 2.65; N38 -0.79 -1.43 2.10; C39 -1.75 -2.34 2.77; H40 -2.73 -1.84 2.82; H41 -1.88 -3.28 2.20; H42 -1.43 -2.59 3.79; Al(s) 1.65 -0.03 0.29; Al(s) 0.68 -2.91 -0.07; Al(s) -1.56 -0.89 0.33"}, "run_times": ["a search for a fragment's poses with the learned potential PET-MAD (152 atoms): 1,519 s on 16 vCPUs (AMD EPYC).", "relaxations with a learned potential, and not DFT (152 atoms): 38 s on one shared H100.", "rev-vdW-DF2 relaxation of a slab, 5 runs (110 to 152 atoms): 31 to 853 s each on 16 vCPUs (AMD EPYC, Intel Xeon).", "rev-vdW-DF2 single point on a slab, with a search for lower electronic states, 3 runs (110 to 152 atoms): 26 to 293 s each on 16 vCPUs (AMD EPYC).", "r²SCAN+rVV10 single point on a slab, with a search for lower electronic states, 2 runs (110 to 152 atoms): 165 to 215 s each on 16 vCPUs (AMD EPYC).", "optB88-vdW single point on a slab, with a search for lower electronic states, 2 runs (110 to 152 atoms): 61 to 99 s each on 16 vCPUs (AMD EPYC).", "RPBE single point on a slab, with a search for lower electronic states, 2 runs (110 to 152 atoms): 47 to 68 s each on 16 vCPUs (AMD EPYC).", "rev-vdW-DF2 force constants of an adsorbate by finite differences in the DFT code, 7 runs (152 atoms): 784 to 1,553 s each on 16 vCPUs (AMD EPYC)."]}